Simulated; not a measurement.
{"formula": "K2TcI6", "space_group": "P2_1/c", "property": "refractive index and optical absorption", "method": {"name": "r²SCAN+rVV10 by independent particles, moved to HSE06's gap, without excitons, local fields, phonons or spin–orbit coupling", "program": "dft", "known_error": "We have no test on magnets, and in our tests on 54 other crystals with direct gaps over 1.2 eV, it missed the refractive index measured below the gap by 3% on average."}, "notes": ["In a magnet one shift for all transitions is crude, and those within an ion's own shell, which colour many such crystals, are missing. If p, d or f levels of I form a band edge, spin–orbit coupling mixes them, which can brighten a weak or forbidden transition, though not one that parity forbids, and can shrink the spread between polarisations.", "Spin–orbit coupling, which is left out, may change the gap and this spectrum.", "The onsets share the error of HSE06's gap. In our one test on a magnet of a 4d or 5d metal HSE06's gap was about 2 eV wider than the measured one, and in 44 magnetic insulators of 3d metals it missed by 0.7 eV on average.", "The remaining notes are on the crystal's structure and ground state.", "Without a U, the gap in r²SCAN+rVV10 of a compound with moments on an open d shell can be several times too narrow.", "With spin–orbit coupling a gap in r²SCAN+rVV10 is usually too narrow, so it needn't be nearer the real one than the gap without.", "r²SCAN+rVV10 can choose the wrong magnetic order, or give one to a crystal that really has none."], "caution": "The crystal's structure or ground state is in some doubt; see the notes after the results.", "values": {"refractive_index_at_long_wavelengths": 2.34, "electronic_permittivity": 5.49, "refractive_index_at_589_nm": 3.05, "refractive_index_at_589_nm_by_polarisation": {"at 50° from c": 2.97, "along b": 3.08, "at 15° from a": 3.1}, "birefringence_at_long_wavelengths": 0.013, "birefringence_at_589_nm": 0.13, "abbe_number": null, "onset_of_direct_absorption_at_1_per_μm_eV": 2.07, "onset_above_band_gap_eV": 0.04, "onset_of_direct_absorption_at_10_per_μm_eV": 2.29, "direct_absorption_at_589_nm_per_μm": 2.2, "efficiency_of_an_ideal_solar_cell_0.5_μm_thick_by_direct_absorption_percent": 20.9}, "structure": {"cell": {"a": 7.715, "b": 7.965, "c": 13.52, "beta": 124.19}, "sites": [["K", "4e", 0.2777, 0.0705, 0.7508], ["Tc", "2a", 0, 0, 0], ["I", "4e", 0.1696, 0.501, 0.7408], ["I", "4e", 0.2216, 0.7128, 0.0288], ["I", "4e", 0.3259, 0.1943, 0.0361]], "relaxed_in": "r²SCAN+rVV10", "starting_structure": "a measured one from the Crystallography Open Database"}, "ground_state": {"method": "r²SCAN+rVV10", "program": "dft", "energy_above_hull_meV_per_atom": 0, "magnetic_order": "antiferromagnetic"}, "notes_on_the_results": {"notes": ["Every transition is moved up by 0.67 eV, which makes the least direct gap 2.03 eV, as in HSE06. That is also its band gap.", "The transition across r²SCAN+rVV10's least direct gap, at Γ, is weak: its Kane energy 2|p|²/m is 0.17 eV, as a mean over polarisations. That is summed over the 2 transitions within about 0.03 eV of the lowest. The first transition at that point whose mean Kane energy is 1 eV or more lies 1.75 eV higher.", "Some polarisation reaches 1 per μm at 2.05 eV, and at 2.20 eV all of them do, a spread of 0.15 eV. The first polarisation lies along a and the last nearly perpendicular to the ab plane, 83° apart.", "Up to 9 eV, the mean ε₂, smoothed by 0.1 eV, has 6 peaks, of which the lowest in energy and the most prominent are 7.0 at 2.5 eV, 6.1 at 3.1 eV, 5.1 at 3.8 eV and 3.7 at 4.9 eV.", "Light of 589 nm lies above the direct gap, so the index there is the real part of a complex one, which we haven't tested and which can change fast with the wavelength. The mean index doesn't rise from 656 nm to 486, where it is 2.73 and 2.32, so it has no Abbe number.", "Sunlight (AM1.5G) offers 13.9 mA/cm² above the band gap of 2.03 eV, of which a film 500 nm thick on a mirror, with no reflection at its front, absorbs 13.1. With only the radiative loss of a perfect absorber with that gap, a film's efficiency would be 20.9%.", "The remaining notes are on the crystal's structure and ground state.", "An estimate puts this formula's other structure higher. It rests on a stored DFT result in the DFT code's r²SCAN, shifted by a fit to the scale of the DFT code's r²SCAN+rVV10. Only the shift depends on a structure that a learned potential relaxed.", "The ground state's band edges weren't searched for again with spin–orbit coupling, so its gap with that may be too wide."]}, "run_times": {"this_property": ["HSE06 single point with band energies (18 atoms, 12 k-points, bands at 9 k-points, spin-polarised): 62 s on 32 vCPUs (AMD EPYC).", "r²SCAN+rVV10 single point with independent-particle optics (18 atoms, 60 k-points, 260 bands, k·p interpolation between the k-points, spin-polarised): 2.6 min on 16 vCPUs (AMD EPYC).", "r²SCAN+rVV10 single point with independent-particle optics (18 atoms, 60 k-points, 1 k-point for the optics, 42 empty bands, spin-polarised): 2.0 min on 16 vCPUs (AMD EPYC).", "Together these used 1.8 vCPU-hours."]}}